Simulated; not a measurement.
{"material": "amorphous Hf₅₈Al₄₂ oxynitride with 35% N", "nominal_atomic_percent": {"Al": 16.64, "Hf": 22.98, "N": 21.13, "O": 39.24}, "how_its_cells_were_made": "The learned potential PET-MAD-S 1.6 cooled 6 melts of about 100 atoms (starting temperature 4000 to 4400 K) at 89 to 97 K/ps, with its pressure corrected to DFT's, to 45% of their starting temperature, and then to 300 K in a few ps. VASP, in r²SCAN+rVV10 without spin, then relaxed each glass's atoms and volume at 0 K. Springs kept the hot anions from pairing. So fast a quench leaves more disorder than a real glass has, and the composition may really crystallise or unmix.", "cell": "Number 1 of 6. One cell's values scatter about the glass's.", "atoms_in_the_cell": {"Al": 17, "Hf": 23, "N": 21, "O": 40}, "structure": {"method": "A learned potential's quench, last relaxed in r²SCAN+rVV10 by our DFT code.", "cubic_cell_side_angstrom": 10.666, "positions_angstrom": {"Al": [[2.74, 9.02, 5.21], [1.37, 0.88, 2.77], [6.81, 3.35, 7.96], [1.86, 9.2, 7.61], [9.78, 5.36, 0.31], [10.34, 3.13, 2.69], [4.49, 0.36, 6.79], [7.81, 8.51, 6.66], [10.4, 2.46, 5.34], [4.36, 1.34, 0.59], [10.41, 7.63, 7.13], [4.99, 3.5, 9.81], [3.67, 5.33, 8.32], [7.01, 5.79, 6.55], [2.37, 4.0, 0.26], [2.96, 4.36, 3.66], [5.53, 9.22, 4.25]], "Hf": [[1.34, 6.31, 2.37], [10.25, 2.29, 10.57], [6.27, 9.02, 0.81], [3.04, 9.17, 2.42], [9.18, 8.03, 9.79], [4.2, 3.51, 6.13], [1.14, 10.0, 10.17], [4.53, 6.25, 0.9], [0.08, 9.88, 5.08], [10.08, 4.51, 8.18], [6.94, 0.55, 9.0], [2.14, 6.01, 6.03], [1.86, 7.19, 10.02], [9.99, 5.7, 4.76], [10.13, 8.87, 2.1], [7.74, 6.66, 2.52], [4.72, 8.33, 8.43], [2.05, 2.5, 8.33], [4.92, 1.43, 3.39], [7.39, 3.87, 4.27], [7.45, 0.6, 5.61], [9.95, 0.82, 7.69], [7.23, 3.32, 0.88]], "N": [[6.83, 1.76, 7.09], [3.63, 1.84, 7.19], [6.51, 2.53, 9.65], [0.82, 1.02, 9.28], [2.57, 4.34, 7.24], [2.86, 7.57, 1.21], [0.84, 3.72, 9.77], [2.8, 8.98, 9.26], [0.0, 5.83, 6.7], [3.07, 5.55, 9.98], [1.29, 5.33, 4.21], [9.43, 3.74, 4.37], [0.32, 8.58, 8.71], [1.43, 8.09, 6.11], [7.24, 4.69, 2.49], [2.87, 4.85, 1.9], [3.45, 2.6, 10.23], [3.83, 2.83, 4.21], [0.02, 2.74, 7.18], [9.49, 0.84, 5.56], [5.29, 7.67, 10.23]], "O": [[1.44, 10.08, 1.51], [8.47, 6.56, 0.57], [5.84, 7.28, 2.17], [5.64, 2.14, 1.62], [10.45, 6.11, 9.5], [8.94, 2.48, 1.67], [5.54, 10.12, 7.91], [2.12, 10.38, 4.19], [6.35, 7.38, 7.01], [5.29, 9.85, 2.6], [9.49, 8.42, 5.75], [6.15, 4.33, 5.9], [0.8, 2.22, 3.92], [0.8, 2.09, 1.51], [5.17, 4.34, 8.22], [5.14, 0.16, 5.09], [8.87, 1.25, 9.37], [1.33, 8.19, 3.27], [9.92, 9.65, 0.24], [3.37, 0.8, 2.05], [7.85, 6.0, 4.93], [5.42, 0.04, 10.61], [8.05, 8.75, 2.01], [8.71, 7.5, 7.9], [10.58, 4.76, 1.78], [8.0, 4.66, 7.64], [3.98, 8.35, 4.22], [6.88, 1.92, 4.09], [5.64, 4.65, 0.31], [3.74, 5.33, 4.98], [3.44, 9.59, 6.71], [0.32, 7.36, 0.8], [10.35, 10.49, 3.2], [9.72, 6.99, 3.15], [3.6, 6.86, 7.51], [8.9, 3.99, 10.23], [8.17, 10.14, 7.4], [0.91, 10.55, 6.83], [7.04, 9.18, 5.11], [7.56, 9.32, 9.92]]}}, "density": {"method": "The volume that VASP's r²SCAN+rVV10 gave after the learned potential's quench.", "known_error": "It was 4% from the measured density (root mean square) in 45 oxide glasses and dense films.", "g_per_cm3": 7.52}, "thermal_conductivity": {"method": "Calculated by the harmonic theory of Allen and Feldman, in r²SCAN+rVV10 without spin, by our plane-wave PAW DFT code. That relaxed the cell's atoms again at its volume, to 0.003 eV/Å, and found its force constants by perturbation theory, at 500 eV and Γ. They were interpolated to 4×4×4 wavevectors, with the long-ranged forces of the Born charges. A mode's diffusivity sums its couplings to the others by the heat flux, and we gave that sum's delta function a Gaussian's standard deviation of 1.3 meV, which is four spacings of the lower half of the modes. The modes have Bose–Einstein statistics, and the structure is frozen at every temperature. Anharmonicity, the long free paths of sound waves, any electrons' heat and a film's interfaces are left out.", "known_error": "It usually reads low, and it failed its check on films. For about 55 bulk oxide glasses at room temperature, it gave a median 0.8 of the measured value, and 0.65 to 1.1 for eight in ten. About a quarter of those were measured as diffusivities, which we multiplied by our own heat capacities. For 19 oxide and nitride films the median was 0.8 too, but that range was 0.5 to 1.6, and it predicted the changes between one laboratory's films no better than assuming none. In–Zn and In–Ga–Zn oxides read 0.45 to 0.75, and no oxide of Hf or Zr could be checked. Other temperatures are nearly unchecked, and the cold values can be much lower still, as Si₃N₄'s was at 100 K.", "at_300_k_w_per_m_k": 0.779, "along_x_y_and_z_at_300_k_w_per_m_k": [0.766, 0.769, 0.801], "by_temperature_w_per_m_k": {"100 K": 0.34, "150 K": 0.489, "200 K": 0.612, "250 K": 0.707, "300 K": 0.779, "400 K": 0.872, "500 K": 0.925, "600 K": 0.958}}, "dielectric_response": {"method": "Perturbation theory in r²SCAN+rVV10 by our DFT code, on a shifted 2×2×2 mesh, with the ions' part from the harmonic modes at Γ. One soft mode can dominate that part in a cell.", "known_error": "These weren't themselves checked against measurements. In 356 oxide cells both constants were a median 2% above those of a method in VASP, whose static constant erred by about 25% against measured oxides. That one was 1.6 to 1.8 times too high for five of nine films with much La or Zr, and only 0.4 to 0.6 of the four highest measured constants, those of Nb₂O₅, SrTa₂O₆, LaLuO₃ and a bismuth borate.", "electronic_dielectric_constant": 4.65, "static_dielectric_constant": 16.5, "mean_born_charges_e": {"Al": 2.88, "Hf": 4.62, "N": -2.88, "O": -2.37}}, "run_times": ["r²SCAN+rVV10 relaxation, perturbation theory with a field and Allen–Feldman sums in our DFT code (101 atoms): 641 s on 16 vCPUs (AMD EPYC)."]}